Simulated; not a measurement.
{"formula": "Sr6IrCu", "space_group": "C2/m", "property": "orbital make-up of the electronic states", "method": {"name": "r²SCAN+rVV10, with Löwdin's projections of the states", "program": "our DFT code", "known_error": "In our tests on 61 crystals, our DFT code and VASP agreed within 0.05 eV on a centre and 1 point on a share nine times in ten, but another choice of orbitals often changes a share by 10 to 60% of itself, and typically moves a centre by 0.1 eV, or by 0.3 for an early metal's d and 0.7 for a metal's p."}, "notes": ["Our DFT code projects the states on free atoms' orbitals, made orthogonal by Löwdin's method, and our own script averages over energy, so counts and shares are approximate.", "A shell's centre is the mean energy of the middle 80% of its filled states, over all its element's atoms, and its marks are the means around their 10% and 90% points. Its count includes its share of the bonds, so a formally empty shell has one too.", "Energies are from the Fermi level, and states are counted down to −12 eV. A shell may have gaps between its marks, so its centre is a mean and needn't be a level. Weight in a distant band can pull a mark far out, and the centre too.", "Densities of states are of both spins, and are converged to about 5%, except beside narrow peaks and in dips. Those at the Fermi level are averaged over about 0.1 eV, so beside a steep edge they take in its tail.", "The rest of the states lies in shells that aren't named, such as most elements' outer s, or in no orbital, as between the atoms. Most metals' empty p shells aren't projected on, so their neighbours' counts and shares take in part of that weight.", "The empty d shell of Sr is projected on for the shares, and not for the counts.", "The d shell of Sr is wide enough to take in part of the neighbours' states, so its weight at the Fermi level can be too high.", "These states are calculated without spin–orbit coupling, which would split Ir 5d."], "values": {"filled_shells": {"Ir 5d": {"electrons_per_atom": 9.0, "centre_eV": -1.86, "lower_mark_eV": -2.0, "upper_mark_eV": -1.5}, "Cu 3d": {"electrons_per_atom": 9.9, "centre_eV": -2.97, "lower_mark_eV": -3.0, "upper_mark_eV": -2.9}}, "states_at_the_fermi_level_per_eV_per_atom": 0.67, "mean_states_per_eV_per_atom_in_ranges_from_the_fermi_level": {"−1.5 to 0 eV": 0.59, "−0.3 to 0 eV": 0.6, "0 to 0.3 eV": 0.76, "0 to 1.5 eV": 1.04}, "shares_at_the_fermi_level_percent": {"Sr 4d": 64, "Ir 5d": 3, "the rest": 32}, "states_at_the_fermi_level_per_eV_per_atom_of_its_element": {"Sr 4d": 0.57, "Ir 5d": 0.14, "Cu 3d": 0.026}}, "structure": {"cell": {"a": 7.43, "b": 12.898, "c": 7.416, "beta": 107.5}, "sites": [["Sr", "4i", 0.2476, 0, 0.7609], ["Sr", "8j", 0.2346, 0.1582, 0.2432], ["Ir", "2a", 0, 0, 0], ["Cu", "2d", 0, 0.5, 0.5]], "relaxed_in": "r²SCAN+rVV10", "starting_structure": "a calculated one from the Alexandria database"}, "ground_state": {"method": "r²SCAN+rVV10", "program": "our DFT code", "energy_above_hull_meV_per_atom": 60, "magnetic_order": "none"}, "notes_on_the_results": {"notes": ["Within 1.5 eV of the Fermi level the density of states, per eV and atom and averaged over about 0.1 eV, is highest (1.36) at +1.05 eV. Within 1.5 eV of the Fermi level it is lowest (0.36) at −0.70 eV."]}, "run_times": {"this_property": ["Our DFT code, r²SCAN+rVV10 single point with density of states, 2 runs (8 atoms, 180 k-points, 1,210-point k-mesh for the density of states): 40 to 46 s each on 16 vCPUs (AMD EPYC).", "Of these, the runs added for the analysis of the shells (methods run: r²SCAN+rVV10) used 12 vCPU-minutes.", "Of these, the runs added for the analysis of the Fermi level (methods run: r²SCAN+rVV10) used 11 vCPU-minutes.", "A calculation may also rest on runs that weren't added for it."]}}